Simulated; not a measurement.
{"series": "A free film of cubic (Fm-3m) HfO2 with (111) faces, 5 layers of cations thick, at its crystal's own lattice, with both faces ended alike", "what_changes": "the ending", "about": "These values are gathered from the members' own records, and the series may have further members that aren't given here. A pair of members is compared in the methods that have both. The methods disagree on it if two put it in opposite orders, each by more than any stated margin, and it's otherwise too close to tell if one is within that margin. Signs are counted likewise. A percentage is null where the mean size is within the margin. Agreement between methods doesn't show that they're right.", "quantities": [{"quantity": "the film's gap, in eV", "methods_and_checks": [{"for": ["bare"], "about": "Single points, in VASP unless another code is named, on r²SCAN+rVV10 structures that the learned potential PET-MAD searched, at 0 K with static nuclei. One-shot HSE06 is HSE06's energy and levels on r²SCAN+rVV10's orbitals, without self-consistency. The crystals' ionisation energies in HSE06, one-shot or self-consistent, against 9 from photoemission on oxides and GaN: 7% off on average (our mark is 10%), and 3 are too large in size; the changes between them are 71% off (mark 50%), and 24 of 27 go the right way. This missed our marks. A search with twice the effort, from another seed, found a lower form, by over 0.02 J/m², in 0 of 40 bare films that keep their phase. The largest gain was 0.00 J/m², or 0% of their mean surface energy. The records give the forms so found, but a film with no such start may have missed as much. One-shot gaps are wider than self-consistent ones by 10% in TiO2, 32% in CeO2, and within 5% of them in our other compounds that had both."}, {"for": ["2 × (H2O taken up) on each face", "4 × (H2O taken up) on each face", "1 × (HF taken up) on each face", "2 × (O replaced by NH) on each face"], "about": "Single points, in VASP unless another code is named, on r²SCAN+rVV10 structures that the learned potential PET-MAD searched, at 0 K with static nuclei. One-shot HSE06 is HSE06's energy and levels on r²SCAN+rVV10's orbitals, without self-consistency. The crystals' ionisation energies in HSE06, one-shot or self-consistent, against 9 from photoemission on oxides and GaN: 7% off on average (our mark is 10%), and 3 are too large in size; the changes between them are 71% off (mark 50%), and 24 of 27 go the right way. This missed our marks. A search with twice the effort, from another seed, found a lower form, by over 0.02 J/m², in 3 of 34 films with an ending or moved ions that keep their phase. The largest gain was 0.09 J/m², or 8% of their mean surface energy. The records give the forms so found, but a film with no such start may have missed as much. With hydrogen on the faces, the levels depend on which of several nearly tied arrangements is lowest. In 33 of our first 94 watered films with several forms, those within 0.1 eV of each other differed by over 0.5 eV in the vacuum's step, and by up to 1.9 eV, or 30% of an ionisation energy. One-shot gaps are wider than self-consistent ones by 10% in TiO2, 32% in CeO2, and within 5% of them in our other compounds that had both."}, {"for": ["2 × (O replaced by 2 F) on each face"], "about": "Single points, in VASP unless another code is named, on r²SCAN+rVV10 structures that the learned potential PET-MAD searched, at 0 K with static nuclei. One-shot HSE06 is HSE06's energy and levels on r²SCAN+rVV10's orbitals, without self-consistency. The crystals' ionisation energies in HSE06, one-shot or self-consistent, against 9 from photoemission on oxides and GaN: 7% off on average (our mark is 10%), and 3 are too large in size; the changes between them are 71% off (mark 50%), and 24 of 27 go the right way. This missed our marks. A search with twice the effort, from another seed, found a lower form, by over 0.02 J/m², in 3 of 34 films with an ending or moved ions that keep their phase. The largest gain was 0.09 J/m², or 8% of their mean surface energy. The records give the forms so found, but a film with no such start may have missed as much. One-shot gaps are wider than self-consistent ones by 10% in TiO2, 32% in CeO2, and within 5% of them in our other compounds that had both."}], "members": [{"member": "bare", "note": "It keeps its phase only while its symmetry is held.", "r²SCAN+rVV10": 4.49, "one-shot HSE06": 5.67}, {"member": "2 × (H2O taken up) on each face", "note": "It has left its phase, as it was cut.", "r²SCAN+rVV10": 4.04, "one-shot HSE06": 5.35}, {"member": "4 × (H2O taken up) on each face", "note": "It has left its phase, as it was cut, and its middle fits the tetragonal (P4₂/nmc) crystal.", "r²SCAN+rVV10": 4.86, "one-shot HSE06": 5.64}, {"member": "1 × (HF taken up) on each face", "note": "It has left its phase, as it was cut, and its middle fits the tetragonal (P4₂/nmc) crystal.", "r²SCAN+rVV10": 4.91, "one-shot HSE06": 6.12}, {"member": "2 × (O replaced by 2 F) on each face", "note": "It has left its phase, as it was cut.", "r²SCAN+rVV10": 5.43, "one-shot HSE06": 6.69}, {"member": "2 × (O replaced by NH) on each face", "note": "It has left its phase, as it was cut, and its middle fits the tetragonal (P4₂/nmc) crystal.", "r²SCAN+rVV10": 4.04, "one-shot HSE06": 5.07}], "agreement": {"margin": 0.05, "one-shot HSE06 against r²SCAN+rVV10": {"on_each_member's_sign": {"agree": 6, "disagree": 0}, "on_each_pair's_order": {"agree": 12, "disagree": 0, "too_close_to_tell": 3}, "mean_difference": 1.13, "mean_absolute_difference_as_percent_of_the_mean_size": 24.4, "mean_absolute_difference_in_changes_between_members_as_percent_of_their_mean_size": 33.9}}}, {"quantity": "the film's energy over the compound's usual crystal, against free H2O at 0 K, in meV per cation", "methods_and_checks": ["Single points, in VASP unless another code is named, on r²SCAN+rVV10 structures that the learned potential PET-MAD searched, at 0 K with static nuclei. One-shot HSE06 is HSE06's energy and levels on r²SCAN+rVV10's orbitals, without self-consistency. r²SCAN+rVV10's adsorption energies of water, with no vibrations, against 10 heats measured on oxides' powders: 39% off on average (our mark is 25%), and 10 are too large in size; the changes between them are 59% off (mark 50%), and 26 of 33 go the right way. This missed our marks. r²SCAN+rVV10's adsorption energies of water and ammonia, with no vibrations, against 6 from thermal desorption off single faces of TiO2 and MgO: 24% off on average (our mark is 25%), and 5 are too large in size; the changes between them are 40% off (mark 50%), and 6 of 6 go the right way. This met our marks. r²SCAN+rVV10's surface energies with water, against 7 measured on powders: 62% off on average (our mark is 25%), and 0 are too large in size; the changes between them are 92% off (mark 50%), and 13 of 17 go the right way. This missed our marks. A search with twice the effort, from another seed, found a lower form, by over 0.02 J/m², in 3 of 34 films with an ending or moved ions that keep their phase. The largest gain was 0.09 J/m², or 8% of their mean surface energy. The records give the forms so found, but a film with no such start may have missed as much."], "members": [{"member": "2 × (H2O taken up) on each face", "note": "It has left its phase, as it was cut.", "r²SCAN+rVV10": 233.1, "r²SCAN": 205.4, "PBEsol": 187.8, "LDA": 159.6, "one-shot HSE06": 204.2}, {"member": "4 × (H2O taken up) on each face", "note": "It has left its phase, as it was cut, and its middle fits the tetragonal (P4₂/nmc) crystal.", "r²SCAN+rVV10": 48.0, "r²SCAN": 56.0, "PBEsol": 38.0, "LDA": -69.9, "one-shot HSE06": 102.0}], "agreement": {"margin": 3.0, "all methods": {"on_each_member's_sign": {"agree": 1, "disagree": 1}, "on_each_pair's_order": {"agree": 1, "disagree": 0}}, "r²SCAN against r²SCAN+rVV10": {"on_each_member's_sign": {"agree": 2, "disagree": 0}, "on_each_pair's_order": {"agree": 1, "disagree": 0}, "mean_difference": -9.85, "mean_absolute_difference_as_percent_of_the_mean_size": 12.7, "mean_absolute_difference_in_changes_between_members_as_percent_of_their_mean_size": 19.3}, "PBEsol against r²SCAN+rVV10": {"on_each_member's_sign": {"agree": 2, "disagree": 0}, "on_each_pair's_order": {"agree": 1, "disagree": 0}, "mean_difference": -27.6, "mean_absolute_difference_as_percent_of_the_mean_size": 19.7, "mean_absolute_difference_in_changes_between_members_as_percent_of_their_mean_size": 19.1}, "LDA against r²SCAN+rVV10": {"on_each_member's_sign": {"agree": 1, "disagree": 1}, "on_each_pair's_order": {"agree": 1, "disagree": 0}, "mean_difference": -95.7, "mean_absolute_difference_as_percent_of_the_mean_size": 68.1, "mean_absolute_difference_in_changes_between_members_as_percent_of_their_mean_size": 24.0}, "one-shot HSE06 against r²SCAN+rVV10": {"on_each_member's_sign": {"agree": 2, "disagree": 0}, "on_each_pair's_order": {"agree": 1, "disagree": 0}, "mean_difference": 12.5, "mean_absolute_difference_as_percent_of_the_mean_size": 29.5, "mean_absolute_difference_in_changes_between_members_as_percent_of_their_mean_size": 44.8}}}, {"quantity": "the energy of the change from the bare film, against free H2O at 0 K, in eV for each (H2O taken up)", "methods_and_checks": ["Single points, in VASP unless another code is named, on r²SCAN+rVV10 structures that the learned potential PET-MAD searched, at 0 K with static nuclei. One-shot HSE06 is HSE06's energy and levels on r²SCAN+rVV10's orbitals, without self-consistency. r²SCAN+rVV10's adsorption energies of water, with no vibrations, against 10 heats measured on oxides' powders: 39% off on average (our mark is 25%), and 10 are too large in size; the changes between them are 59% off (mark 50%), and 26 of 33 go the right way. This missed our marks. r²SCAN+rVV10's adsorption energies of water and ammonia, with no vibrations, against 6 from thermal desorption off single faces of TiO2 and MgO: 24% off on average (our mark is 25%), and 5 are too large in size; the changes between them are 40% off (mark 50%), and 6 of 6 go the right way. This met our marks. r²SCAN+rVV10's surface energies with water, against 7 measured on powders: 62% off on average (our mark is 25%), and 0 are too large in size; the changes between them are 92% off (mark 50%), and 13 of 17 go the right way. This missed our marks. A search with twice the effort, from another seed, found a lower form, by over 0.02 J/m², in 3 of 34 films with an ending or moved ions that keep their phase. The largest gain was 0.09 J/m², or 8% of their mean surface energy. The records give the forms so found, but a film with no such start may have missed as much."], "members": [{"member": "2 × (H2O taken up) on each face", "note": "It has left its phase, as it was cut.", "r²SCAN+rVV10": -1.697, "r²SCAN": -1.634, "PBEsol": -1.509, "LDA": -1.816, "one-shot HSE06": -1.516}, {"member": "4 × (H2O taken up) on each face", "note": "It has left its phase, as it was cut, and its middle fits the tetragonal (P4₂/nmc) crystal.", "r²SCAN+rVV10": -1.311, "r²SCAN": -1.191, "PBEsol": -1.129, "LDA": -1.482, "one-shot HSE06": -1.014}], "agreement": {"margin": 0.03, "all methods": {"on_each_member's_sign": {"agree": 2, "disagree": 0}, "on_each_pair's_order": {"agree": 1, "disagree": 0}}, "r²SCAN against r²SCAN+rVV10": {"on_each_member's_sign": {"agree": 2, "disagree": 0}, "on_each_pair's_order": {"agree": 1, "disagree": 0}, "mean_difference": 0.0915, "mean_absolute_difference_as_percent_of_the_mean_size": 6.1, "mean_absolute_difference_in_changes_between_members_as_percent_of_their_mean_size": 14.8}, "PBEsol against r²SCAN+rVV10": {"on_each_member's_sign": {"agree": 2, "disagree": 0}, "on_each_pair's_order": {"agree": 1, "disagree": 0}, "mean_difference": 0.185, "mean_absolute_difference_as_percent_of_the_mean_size": 12.3, "mean_absolute_difference_in_changes_between_members_as_percent_of_their_mean_size": 1.6}, "LDA against r²SCAN+rVV10": {"on_each_member's_sign": {"agree": 2, "disagree": 0}, "on_each_pair's_order": {"agree": 1, "disagree": 0}, "mean_difference": -0.145, "mean_absolute_difference_as_percent_of_the_mean_size": 9.6, "mean_absolute_difference_in_changes_between_members_as_percent_of_their_mean_size": 13.5}, "one-shot HSE06 against r²SCAN+rVV10": {"on_each_member's_sign": {"agree": 2, "disagree": 0}, "on_each_pair's_order": {"agree": 1, "disagree": 0}, "mean_difference": 0.239, "mean_absolute_difference_as_percent_of_the_mean_size": 15.9, "mean_absolute_difference_in_changes_between_members_as_percent_of_their_mean_size": 30.1}}}]}